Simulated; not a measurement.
{"formula": "HfPt2Au", "space_group": "Pmmn", "property": "optical response and colour of a metal", "method": {"name": "r²SCAN", "program": "dft", "known_error": "In our tests on 21 metals, its reflectance near 633 nm missed the measured one by 4 percentage points in the median, but by 19 to 28 in copper, TiN and AuAl₂, and in an earlier test by 38 in VN."}, "notes": ["The spectrum is that of independent particles, without local fields or spin–orbit coupling. The free electrons' damping isn't calculated, but taken as 0.1 eV. The transitions between bands are smeared by 0.1 eV, and their lifetimes, which would smooth peaks and dips, are left out.", "A reflectance is a flat surface's at normal incidence, and the colour is that of its mirror reflection in daylight. They and ε are means over polarisations. The film is free-standing and has that mean ε, and the sunlight is AM1.5G. The sphere is far smaller than the wavelength, and a value for a range is a mean over photon energy.", "r²SCAN puts the filled d bands of Au too high, so any transitions from them begin too low, in a true metal by some tenths of an eV.", "The lowest plasmon is taken as the first energy at which ε₁ rises through zero with an ε₂ under 2, or under 5 if that zero is sharp. The strongest peak of energy loss can lie far higher. Over 8 eV ε₁ often grazes zero, so the plasmon can be many eV wide, and another zero could have counted. Its energy hasn't been tested against measurement."], "structure": {"origin_choice": 2, "cell": {"a": 4.722, "b": 5.705, "c": 4.963}, "sites": [["Hf", "2a", 0.25, 0.25, 0.1709], ["Pt", "4e", 0.25, 0, 0.6742], ["Au", "2b", 0.25, 0.75, 0.1744]], "relaxed_in": "r²SCAN", "starting_structure": "a calculated one from the Alexandria database"}, "values": {"unscreened_plasma_energy_of_free_electrons_eV": 5.18, "least_unscreened_plasma_energy_over_polarisations_eV": 4.09, "polarisation_of_plasmon_and_onset": "along a", "lowest_plasmon_eV": 12.44, "interband_onset_eV": null, "reflectance_percent": {"450 nm": 49, "550 nm": 49, "633 nm": 52, "650 nm": 52}, "permittivity_at_633_nm": {"ε1": 6.1, "ε2": 21}, "interband_ε2": {"0.5 eV": 17, "0.75 eV": 21, "1 eV": 20, "1.25 eV": 20, "1.5 eV": 21, "2 eV": 20, "3 eV": 17, "5 eV": 13}, "colour_CIELAB": {"L*": 76, "a*": 1, "b*": 1, "C*": 2}, "sunlight_absorbed_by_an_opaque_piece_percent": 46, "daylight_through_a_10_nm_film_percent": 23, "width_of_hyperbolic_range_eV": 0.0, "absorption_of_a_small_sphere_in_water_um2_per_um3": {"400 to 700 nm": 13, "700 to 1350 nm": 5.3}, "mean_interband_ε2_from_800_to_2500_nm": 20}, "ground_state": {"method": "r²SCAN", "program": "dft", "energy_above_hull_meV_per_atom": 36, "magnetic_order": "none"}, "notes_on_the_results": {"notes": ["The free electrons' plasma energy is 5.18 eV (6.2 along a, 5.1 along b and 4.1 along c). The plasmon is given for light polarised along a, where the crystal conducts best. That polarisation's ε₁ first rises through zero at 2.16 eV, but with an ε₂ of 13 that is too damped to count as a plasmon. The lowest zero that is sharp, or has little loss, is the plasmon at 12.44 eV.", "Up to 8 eV, the mean ε₂ of the transitions between bands has a local peak of 22 at 1.4 eV. For light polarised along a, the ε₂ of the transitions between bands is already over 1 at 0.3 eV, the lowest energy that is looked at, so no onset is given. A clear window, in which it stays under 1 just above the plasmon, is looked for only where the plasmon lies under 5 eV.", "At 633 nm, by axis, ε is −2.4 + 14i along a, 6.3 + 29i along b and 14 + 19i along c. Depending on the polarisation, it reflects 52% along a, 56% along b and 48% along c, a contrast of 9 points by the unrounded values.", "The absorption of a small sphere of it in water has no strong, clear peak between 0.5 and 5 eV, but rises to 38 μm² per μm³ by 5 eV. The sphere's plasmon needs ε₁ near −3.5 and a small ε₂.", "From 0.63 eV to 2.15 eV, ε₁ is negative for one polarisation and positive for another, and that is the widest of several such stretches. But to count as hyperbolic it has to be larger in size than ε₂ in both, and no such range is 0.05 eV wide. Within that stretch it comes nearest at 1.05 eV, where ε is −13 + 24i along a, 6.8 + 12i along b and 1.7 + 29i along c."]}, "run_times": {"this_property": ["r²SCAN single point with independent-particle optics (8 atoms, 480 k-points, 240-point k-mesh for the optics, 155 bands, k·p interpolation between the k-points): 2.2 min on 4 vCPUs (AMD EPYC)."]}}